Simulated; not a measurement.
{"formula": "YSc2Al3", "space_group": "P4/mmm", "property": "orbital make-up of the electronic states", "method": {"name": "r²SCAN, with Löwdin's projections of the states", "program": "our DFT code", "known_error": "In our tests on 61 crystals, our DFT code and VASP agreed within 0.05 eV on a centre and 1 point on a share nine times in ten, but another choice of orbitals often changes a share by 10 to 60% of itself, and typically moves a centre by 0.1 eV, or by 0.3 for an early metal's d and 0.7 for a metal's p."}, "notes": ["Our DFT code projects the states on free atoms' orbitals, made orthogonal by Löwdin's method, and our own script averages over energy, so counts and shares are approximate.", "A shell's centre is the mean energy of the middle 80% of its filled states, over all its element's atoms, and its marks are the means around their 10% and 90% points. Its count includes its share of the bonds, so a formally empty shell has one too.", "Energies are from the Fermi level, and states are counted down to −17 eV. A shell may have gaps between its marks, so its centre is a mean and needn't be a level. Weight in a distant band can pull a mark far out, and the centre too.", "Densities of states are of both spins, and are converged to about 5%, except beside narrow peaks and in dips. Those at the Fermi level are averaged over about 0.1 eV, so beside a steep edge they take in its tail.", "The rest of the states lies in shells that aren't named, such as most elements' outer s, or in no orbital, as between the atoms. Most metals' empty p shells aren't projected on, so their neighbours' counts and shares take in part of that weight.", "The d shells of Y and Sc are wide enough to take in part of the neighbours' states, so their weight in the filled states and at the Fermi level can be too high."], "structure": {"cell": {"a": 3.453, "c": 10.332}, "sites": [["Y", "1a", 0, 0, 0], ["Sc", "2g", 0, 0, 0.342], ["Al", "1d", 0.5, 0.5, 0.5], ["Al", "2h", 0.5, 0.5, 0.1874]], "relaxed_in": "r²SCAN", "starting_structure": "a calculated one from the Alexandria database"}, "values": {"filled_shells": {"Y 4d": {"electrons_per_atom": 2.3, "centre_eV": -2.18, "lower_mark_eV": -5.3, "upper_mark_eV": -0.5}, "Sc 3d": {"electrons_per_atom": 2.0, "centre_eV": -1.93, "lower_mark_eV": -4.9, "upper_mark_eV": -0.4}, "Al 3p": {"electrons_per_atom": 2.3, "centre_eV": -2.64, "lower_mark_eV": -5.7, "upper_mark_eV": -1.0}}, "states_at_the_fermi_level_per_eV_per_atom": 0.38, "mean_states_per_eV_per_atom_in_ranges_from_the_fermi_level": {"−1.5 to 0 eV": 0.48, "−0.3 to 0 eV": 0.32, "0 to 0.3 eV": 0.51, "0 to 1.5 eV": 1.07}, "shares_at_the_fermi_level_percent": {"Sc 3d": 50, "Y 4d": 20, "Al 3p": 15, "the rest": 15}, "states_at_the_fermi_level_per_eV_per_atom_of_its_element": {"Y 4d": 0.45, "Sc 3d": 0.57, "Al 3p": 0.11}}, "ground_state": {"method": "r²SCAN", "program": "our DFT code", "energy_above_hull_meV_per_atom": 27, "magnetic_order": "none"}, "notes_on_the_results": {"notes": ["Within 1.5 eV of the Fermi level the density of states, per eV and atom and averaged over about 0.1 eV, is highest (1.50) at +0.80 eV. Within 1.5 eV of the Fermi level it is lowest (0.31) at −0.10 eV."]}, "run_times": {"this_property": ["Our DFT code, r²SCAN single point with density of states (6 atoms, 400 k-points, 2,527-point k-mesh for the density of states): 17 s on 4 vCPUs (AMD EPYC)."]}}